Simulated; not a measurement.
{"formula": "SrZnF4", "space_group": "I4/mcm", "property": "band gap", "method": {"name": "HSE06, without phonons or spin–orbit coupling, but for the values that name the coupling", "program": "dft"}, "notes": ["Coordinates of k are in the reciprocal axes of the conventional cell."], "caution": "The crystal's structure or ground state is in some doubt; see the notes after the results.", "values": {"band_gap_eV": 6.89, "gap_type": "indirect", "valence_top_at": "zone-boundary point k = (0.5, 0.5, 0)", "conduction_bottom_at": "Γ", "least_direct_gap_eV": 7.06, "least_direct_gap_at": "Γ", "band_gap_with_spin_orbit_eV": 6.89}, "structure": {"cell": {"a": 5.607, "c": 10.841}, "sites": [["Sr", "4a", 0, 0, 0.25], ["Zn", "4d", 0, 0.5, 0], ["F", "16l", 0.1802, 0.6802, 0.1223]], "relaxed_in": "r²SCAN", "starting_structure": "a calculated one from the Open Quantum Materials Database"}, "ground_state": {"method": "r²SCAN", "program": "dft", "energy_above_hull_meV_per_atom": 59, "band_gap_eV": 5.15, "magnetic_order": "none"}, "notes_on_the_results": {"notes": ["Spin–orbit coupling doesn't change the gap in r²SCAN on this structure, and so is taken not to change HSE06's.", "The remaining notes are on the crystal's structure and ground state.", "Another structure of this formula, one built by analogy with a form of BaZnF₄, in space group Cmc2_1, lies 44 meV per atom below the crystal.", "Another structure of this formula, a measured one (COD 1529059) in space group I4_1/a, lies 42 meV per atom below the crystal."], "on_the_method": {"known_error": "In our tests on 19 halides to which it gave over 6 eV, HSE06 was 2 eV narrower than the measured gap on average."}}, "run_times": {"this_property": ["HSE06 single point with band energies (12 atoms, 32 k-points, bands at 2 k-points): 13 s on 16 vCPUs (Intel Xeon).", "r²SCAN+SOC single point with band energies (12 atoms, 75 k-points, with a search for the band edges over many further k-points): 14 s on 16 vCPUs (Intel Xeon).", "Together these used 7.2 vCPU-minutes.", "Of these, the runs added for a study of the band edges with spin–orbit coupling (methods run: r²SCAN+SOC) used 3.7 vCPU-minutes.", "A calculation may also rest on runs that weren't added for it."]}}